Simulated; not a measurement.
{"formula": "ZnNiCoF6", "space_group": "P-31c", "property": "band gap and magnetic moments under pressure", "method": {"name": "r²SCAN+U (U = 2.4 eV on Ni and 2.3 eV on Co), from cells of slightly less and more volume with the shape and atoms relaxed, at 0 K", "program": "dft", "known_error": "In our tests of r²SCAN on nine mostly stiff crystals without moments, the gap's dE/d ln V was on average 1.0 eV from the measured one and its dE/dP 7 meV per GPa, though a soft crystal's error per GPa can be many times that, and those tests say nothing of a magnet's slopes."}, "notes": ["The remaining notes are on the crystal's structure and ground state.", "In our tests on five chlorides and bromides, the gap in r²SCAN with a U was up to 1.5 eV too narrow. We have tested no fluoride, whose gap may be several eV too narrow.", "r²SCAN+U can choose the wrong magnetic order, or give one to a crystal that really has none."], "caution": "Some of these results are doubtful; see the notes after them.", "structure": {"cell": {"a": 5.154, "c": 8.751}, "sites": [["Zn", "2c", "1/3", "2/3", 0.25], ["Ni", "2b", 0, 0, 0], ["Co", "2d", "2/3", "1/3", 0.25], ["F", "12i", -0.0026, 0.3284, 0.6273]], "relaxed_in": "r²SCAN+U (U = 2.4 eV on Ni and 2.3 eV on Co)", "starting_structure": "a calculated one from the Alexandria database"}, "values": {"gap_slope_with_pressure_meV_per_GPa": null, "gap_slope_with_log_volume_eV": null, "least_direct_gap_slope_with_log_volume_eV": null, "log_moment_slope_with_log_volume": 0.03, "hydrostatic_bulk_modulus_GPa": 111}, "ground_state": {"method": "r²SCAN+U", "program": "dft", "energy_above_hull_meV_per_atom": 36, "band_gap_eV": 3.94, "magnetic_order": "ferrimagnetic"}, "notes_on_the_results": {"notes": ["With 2% less and more volume (steps of 0.02 in ln V), and the shape and atoms relaxed, in the same magnetic order, the pressure changes by +2.32 and −2.14 GPa, which is a bulk modulus of 111 GPa. Each 1% of volume changes a by 0.21% and c by 0.58%.", "The r²SCAN+U gap changes by +32 meV when squeezed and by −44 meV when stretched. Those make no single slope. The squeezed side alone gives a dE/d ln V of −1.60 eV and the stretched side −2.22, and neither counts as a result.", "The least direct gap changes by +15 meV when squeezed and by −29 meV when stretched. Those make no single slope. The squeezed side alone gives a dE/d ln V of −0.77 eV and the stretched side −1.45, and neither counts as a result.", "The integral of the spin density's size, which is 0.54 μB per atom, changes by −0.07% when squeezed and by +0.07% when stretched, so d ln m/d ln V is 0.03. The net moment doesn't change."]}, "run_times": {"this_property": ["r²SCAN+U relaxation in a fixed cell, 5 runs (18 atoms, 245 k-points, spin-polarised): from 15 s (1 step) to 23 s (3 steps) on 16 vCPUs (AMD EPYC), summing to 98 s.", "r²SCAN+U single point with band energies, 3 runs (18 atoms, 245 k-points, bands at 24 k-points, spin-polarised): 13 to 15 s each on 16 vCPUs (AMD EPYC), summing to 41 s.", "Together these used 37 vCPU-minutes."]}}